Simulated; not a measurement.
{"formula": "AgIn12Bi3", "space_group": "P4/mmm", "property": "orbital make-up of the electronic states", "method": {"name": "r²SCAN, with Löwdin's projections of the states", "program": "our DFT code", "known_error": "In our tests on 61 crystals, our DFT code and VASP agreed within 0.05 eV on a centre and 1 point on a share nine times in ten, but another choice of orbitals often changes a share by 10 to 60% of itself, and typically moves a centre by 0.1 eV, or by 0.3 for an early metal's d and 0.7 for a metal's p."}, "notes": ["Our DFT code projects the states on free atoms' orbitals, made orthogonal by Löwdin's method, and our own script averages over energy, so counts and shares are approximate.", "A shell's centre is the mean energy of the middle 80% of its filled states, over all its element's atoms, and its marks are the means around their 10% and 90% points. Its count includes its share of the bonds, so a formally empty shell has one too.", "Energies are from the Fermi level, and states are counted down to −12 eV, or −17 for In 5s, In 5p, Bi 6s and Bi 6p. A shell may have gaps between its marks, so its centre is a mean and needn't be a level. Weight in a distant band can pull a mark far out, and the centre too.", "Densities of states are of both spins, and are converged to about 5%, except beside narrow peaks and in dips. Those at the Fermi level are averaged over about 0.1 eV, so beside a steep edge they take in its tail.", "The rest of the states lies in shells that aren't named, such as most elements' outer s, or in no orbital, as between the atoms. Most metals' empty p shells aren't projected on, so their neighbours' counts and shares take in part of that weight.", "These states are calculated without spin–orbit coupling, which would split Bi 6p and In 5p."], "caution": "The crystal's structure or ground state is in some doubt; see the notes after the results.", "structure": {"cell": {"a": 4.434, "c": 22.213}, "sites": [["Ag", "1a", 0, 0, 0], ["In", "1c", 0.5, 0.5, 0], ["In", "1d", 0.5, 0.5, 0.5], ["In", "2h", 0.5, 0.5, 0.2158], ["In", "4i", 0, 0.5, 0.1047], ["In", "4i", 0, 0.5, 0.3713], ["Bi", "1b", 0, 0, 0.5], ["Bi", "2g", 0, 0, 0.2608]], "relaxed_in": "r²SCAN", "starting_structure": "a calculated one from the Alexandria database"}, "values": {"filled_shells": {"Ag 4d": {"electrons_per_atom": 9.8, "centre_eV": -5.01, "lower_mark_eV": -5.6, "upper_mark_eV": -4.0}, "In 5s": {"electrons_per_atom": 1.3, "centre_eV": -4.65, "lower_mark_eV": -8.0, "upper_mark_eV": -1.0}, "In 5p": {"electrons_per_atom": 1.7, "centre_eV": -3.49, "lower_mark_eV": null, "upper_mark_eV": -0.6}, "Bi 6s": {"electrons_per_atom": 1.8, "centre_eV": -10.65, "lower_mark_eV": -11.8, "upper_mark_eV": -4.7}, "Bi 6p": {"electrons_per_atom": 3.1, "centre_eV": -2.62, "lower_mark_eV": -6.2, "upper_mark_eV": -0.5}}, "states_at_the_fermi_level_per_eV_per_atom": 0.42, "mean_states_per_eV_per_atom_in_ranges_from_the_fermi_level": {"−1.5 to 0 eV": 0.48, "−0.3 to 0 eV": 0.45, "0 to 0.3 eV": 0.38, "0 to 1.5 eV": 0.45}, "shares_at_the_fermi_level_percent": {"In 5p": 46, "Bi 6p": 24, "In 5s": 24, "Bi 6s": 1, "Ag 4d": 1, "the rest": 4}, "states_at_the_fermi_level_per_eV_per_atom_of_its_element": {"Ag 4d": 0.047, "In 5s": 0.13, "In 5p": 0.26, "Bi 6s": 0.03, "Bi 6p": 0.53}}, "ground_state": {"method": "r²SCAN", "program": "our DFT code", "energy_above_hull_meV_per_atom": 82, "magnetic_order": "none"}, "notes_on_the_results": {"notes": ["Part of In 5p lies far down, among the s bands, which pull its lower mark down to −8.9 eV, so that isn't given as a value.", "Within 1.5 eV of the Fermi level the density of states, per eV and atom and averaged over about 0.1 eV, is highest (0.52) at +1.30 eV. Within 1.5 eV of the Fermi level it is lowest (0.38) at +0.15 eV.", "The remaining notes are on the crystal's structure and ground state.", "The crystal's relaxation moved far from the starting structure."]}, "run_times": {"this_property": ["Our DFT code, r²SCAN single point with density of states (16 atoms, 192 k-points, 675-point k-mesh for the density of states): 72 s on 16 vCPUs (Intel Xeon)."]}}